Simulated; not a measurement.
{"formula": "AsClF2", "space_group": "Ama2", "property": "refractive index and optical absorption", "method": {"name": "r²SCAN+rVV10 by independent particles, moved to HSE06's gap, without excitons, local fields, phonons or spin–orbit coupling", "program": "dft", "known_error": "In our tests on three crystals of molecules or rare-gas atoms the refractive index was 6 to 9% too high, partly because their relaxed cells are denser than the measured ones."}, "notes": ["Local fields, which are strong in a molecule or a molecular ion, would lower the index most along its bonds, and can halve the birefringence.", "The onsets rest on HSE06's gap, which is too narrow in such crystals, and leave out excitons, which lower a real edge and so take back much of that error, or reverse it. In our two tests, that gap lay 0.3 and 0.4 eV above the measured edge of absorption.", "Coordinates of k are in the reciprocal axes of the conventional cell.", "The remaining notes are on the crystal's structure and ground state.", "In a crystal of molecules, the gap in r²SCAN+rVV10 was typically 35 to 45% narrower than by G₀W₀ in our tests."], "caution": "The crystal's structure or ground state is in some doubt; see the notes after the results.", "values": {"refractive_index_at_long_wavelengths": 1.7, "electronic_permittivity": 2.88, "refractive_index_at_589_nm": 1.72, "refractive_index_at_589_nm_by_polarisation": {"along a": 1.63, "along b": 1.9, "along c": 1.63}, "birefringence_at_long_wavelengths": 0.24, "birefringence_at_589_nm": 0.267, "abbe_number": 35, "onset_of_direct_absorption_at_1_per_μm_eV": 5.82, "onset_above_band_gap_eV": 0.23, "onset_of_direct_absorption_at_10_per_μm_eV": 6.0, "direct_absorption_at_589_nm_per_μm": 0, "efficiency_of_an_ideal_solar_cell_0.5_μm_thick_by_direct_absorption_percent": 0.0}, "structure": {"cell": {"a": 7.56, "b": 10.17, "c": 4.093}, "sites": [["As", "4b", 0.25, 0.18, 0], ["Cl", "4b", 0.25, -0.03, -0.1097], ["F", "8c", 0.0838, 0.1726, 0.2967]], "relaxed_in": "r²SCAN+rVV10", "starting_structure": "a calculated one, made by putting other elements into a structure from the Materials Project or the Crystallography Open Database and relaxing it with the learned potential PET-OMat"}, "ground_state": {"method": "r²SCAN+rVV10", "program": "dft", "energy_above_hull_meV_per_atom": 33, "magnetic_order": "none"}, "notes_on_the_results": {"notes": ["Every transition is moved up by 0.92 eV, which makes the least direct gap 5.59 eV, as in HSE06. That is also its band gap.", "The transition across r²SCAN+rVV10's least direct gap, at the zone-boundary point k = (0, 1, 0), is weak: its Kane energy 2|p|²/m is 0.25 eV, as a mean over polarisations (0.74 along a, 0.00 along b and 0.00 along c). The first transition at that point whose mean Kane energy is 1 eV or more lies 0.41 eV higher.", "Some polarisation reaches 1 per μm at 5.64 eV, and at 6.01 eV all of them do, a spread of 0.36 eV. By axis, it is first reached at 5.64 eV along a, 5.84 eV along b and 6.01 eV along c.", "Up to 13 eV, the mean ε₂, smoothed by 0.1 eV, has peaks of 4.6 at 6.7 eV, 2.8 at 9.4 eV and 2.9 at 11.6 eV.", "The remaining notes are on the crystal's structure and ground state.", "The crystal's relaxation moved far from the starting structure."]}, "run_times": {"this_property": ["HSE06 single point with band energies (8 atoms, 45 k-points, bands at 5 k-points): 10 s on 16 vCPUs (Intel Xeon).", "r²SCAN+rVV10 single point with independent-particle optics (8 atoms, 120 k-points, 60-point k-mesh for the optics, 67 bands, k·p interpolation between the k-points): 43 s on 4 vCPUs (Intel Xeon).", "r²SCAN+rVV10 single point with independent-particle optics (8 atoms, 120 k-points, 1 k-point for the optics, 19 empty bands): 25 s on 4 vCPUs (Intel Xeon).", "Together these used 7.2 vCPU-minutes."]}}